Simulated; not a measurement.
{"material": "amorphous La₀.₇Lu₀.₃O₁.₀₉N₀.₂₇ on 4H-SiC", "family": "amorphous insulators on GaN and silicon carbide", "design": {"channel": "4H-SiC", "host": "La", "guest": "Lu", "share": 0.3, "nitrogen": 0.2}, "what": "one periodic stack of partly crystallised La₀.₇Lu₀.₃O₁.₀₉N₀.₂₇ and 4H-SiC(0001), with two interfaces", "formula": "La25Lu11C120H24N12O48Si120", "method": "Quenched from the melt with the learned potential PET-MAD, and partly relaxed in r²SCAN with the channel's inner planes held. The barriers use this stack's line-up, HSE06 edges for the channel, and dielectric-dependent PBE0 edges for the vibrating glass. The channel is two mirrored halves, whose backs are capped with hydrogen and face each other across a gap.", "check_against_measurements": {"summary": "Barriers for holes were compared with 18 photoemission values from three groups, mostly of simple oxides on GaN. A change of insulator within one group's values was 0.63 eV off, against 1.03 eV for predicting no change, but among the metal oxides alone it was hardly better than predicting no change. Barriers for electrons failed the same check (1.6 eV off, no better than no change), and oxynitrides, the interface's own dipole and the other properties are unchecked.", "properties": {"barrier for holes": {"bar": "missed, with an error in a change of 0.63 eV, where 0.5 was allowed and predicting no change gives 1.03", "least_change_taken_as_resolved": "0.65 eV"}}, "failed": {"barrier for electrons": "an error in a change of 1.63 eV, against a bar of 0.50 and 1.60 for predicting no change"}}, "known_limit": "Against 12 measured cases on GaN and SiC, ten of this method's conduction edges were within about 0.8 eV, as often high as low. MgO's was about 3 eV too low, and that of an oxide of Al and Ti 1.5 eV too high. So a change in the barrier for electrons between insulators was no better than predicting none.", "caveats": ["By our own rule, a cell is partly crystallised if its cations' strongest Bragg peak is over half a perfect crystal's. Glassy ones have 0.15 to 0.4 of it, and some lie between.", "The hybrid's gaps of these glasses can miss those of real films by about 2 eV either way. Silica's is 9.9 eV against a measured 8.9 (Afanas'ev and Stesmans, 2000), and MgO's barriers on GaN are 2.3 eV for holes and 0.1 for electrons, against a measured 1.2 and 2.8 (Supardan and colleagues, 2019)."], "caution": "Some of these results are doubtful; see the notes after them.", "quench_ps": 13.8, "partly_crystallised": true, "strongest_bragg_peak_of_the_cations": 0.544, "barriers_ev": {"electrons": -0.202, "holes": 0.56}, "r2scan_gap_at_one_k_point_ev": 1.283, "largest_force_left_ev_angstrom": 0.138, "structure_from_learned_potential": {"lattice_angstrom": [[9.228, 5.328, 0.0], [-9.228, 5.328, 0.0], [0.0, 0.0, 45.891]], "sites_fractional": [["Si", 0.998, 0.5015, 0.602], ["Si", 0.1618, 0.834, 0.5975], ["Si", 0.9958, 0.9996, 0.5916], ["Si", 0.1686, 0.3409, 0.5996], ["Si", 0.3364, 0.6738, 0.5965], ["Si", 0.3295, 0.1627, 0.599], ["Si", 0.5005, 0.5031, 0.5994], ["Si", 0.6639, 0.8361, 0.5979], ["Si", 0.4925, 0.9968, 0.5981], ["Si", 0.6662, 0.333, 0.5892], ["Si", 0.8255, 0.6681, 0.5969], ["Si", 0.8377, 0.1718, 0.601], ["C", 0.1629, 0.667, 0.5845], ["C", 0.3282, 0.9998, 0.5833], ["C", 0.1667, 0.1693, 0.5842], ["C", 0.3356, 0.503, 0.5841], ["C", 0.5005, 0.8374, 0.5823], ["C", 0.4967, 0.3324, 0.5847], ["C", 0.6622, 0.6673, 0.5832], ["C", 0.8311, 0.0039, 0.5832], ["C", 0.6666, 0.1656, 0.5844], ["C", 0.8328, 0.5026, 0.5842], ["C", 0.9951, 0.8311, 0.5827], ["C", 0.9998, 0.3375, 0.5852], ["Si", 0.1659, 0.6661, 0.5432], ["Si", 0.3321, 0.9994, 0.5426], ["Si", 0.1666, 0.1672, 0.5425], ["Si", 0.3339, 0.5009, 0.543], ["Si", 0.4998, 0.8337, 0.5422], ["Si", 0.4985, 0.3331, 0.5422], ["Si", 0.665, 0.6668, 0.5425], ["Si", 0.8329, 0.0011, 0.5422], ["Si", 0.6672, 0.1657, 0.5423], ["Si", 0.8346, 0.5009, 0.5421], ["Si", 0.9992, 0.8329, 0.5417], ["Si", 0.0003, 0.3346, 0.5438], ["C", 0.1667, 0.5, 0.5287], ["C", 0.3333, 0.8333, 0.5287], ["C", 0.1667, 1.0, 0.5287], ["C", 0.3333, 0.3333, 0.5287], ["C", 0.5, 0.6667, 0.5287], ["C", 0.5, 0.1667, 0.5287], ["C", 0.6667, 0.5, 0.5287], ["C", 0.8333, 0.8333, 0.5287], ["C", 0.6667, 1.0, 0.5287], ["C", 0.8333, 0.3333, 0.5287], ["C", 0.0, 0.6667, 0.5287], ["C", 0.0, 0.1667, 0.5287], ["Si", 0.1667, 0.5, 0.4874], ["Si", 0.3333, 0.8333, 0.4874], ["Si", 0.1667, 1.0, 0.4874], ["Si", 0.3333, 0.3333, 0.4874], ["Si", 0.5, 0.6667, 0.4874], ["Si", 0.5, 0.1667, 0.4874], ["Si", 0.6667, 0.5, 0.4874], ["Si", 0.8333, 0.8333, 0.4874], ["Si", 0.6667, 1.0, 0.4874], ["Si", 0.8333, 0.3333, 0.4874], ["Si", 0.0, 0.6667, 0.4874], ["Si", 0.0, 0.1667, 0.4874], ["C", 0.1667, 0.6667, 0.4737], ["C", 0.3333, 0.0, 0.4737], ["C", 0.1667, 0.1667, 0.4737], ["C", 0.3333, 0.5, 0.4737], ["C", 0.5, 0.8333, 0.4737], ["C", 0.5, 0.3333, 0.4737], ["C", 0.6667, 0.6667, 0.4737], ["C", 0.8333, 0.0, 0.4737], ["C", 0.6667, 0.1667, 0.4737], ["C", 0.8333, 0.5, 0.4737], ["C", 0.0, 0.8333, 0.4737], ["C", 0.0, 0.3333, 0.4737], ["Si", 0.1667, 0.6667, 0.4325], ["Si", 0.3333, 0.0, 0.4325], ["Si", 0.1667, 0.1667, 0.4325], ["Si", 0.3333, 0.5, 0.4325], ["Si", 0.5, 0.8333, 0.4325], ["Si", 0.5, 0.3333, 0.4325], ["Si", 0.6667, 0.6667, 0.4325], ["Si", 0.8333, 0.0, 0.4325], ["Si", 0.6667, 0.1667, 0.4325], ["Si", 0.8333, 0.5, 0.4325], ["Si", 0.0, 0.8333, 0.4325], ["Si", 0.0, 0.3333, 0.4325], ["C", 1.0, 0.5, 0.419], ["C", 0.1667, 0.8333, 0.419], ["C", 0.0, 0.0, 0.419], ["C", 0.1667, 0.3333, 0.419], ["C", 0.3333, 0.6667, 0.419], ["C", 0.3333, 0.1667, 0.419], ["C", 0.5, 0.5, 0.419], ["C", 0.6667, 0.8333, 0.419], ["C", 0.5, 1.0, 0.419], ["C", 0.6667, 0.3333, 0.419], ["C", 0.8333, 0.6667, 0.419], ["C", 0.8333, 0.1667, 0.419], ["Si", 1.0, 0.5, 0.3777], ["Si", 0.1667, 0.8333, 0.3777], ["Si", 0.0, 0.0, 0.3777], ["Si", 0.1667, 0.3333, 0.3777], ["Si", 0.3333, 0.6667, 0.3777], ["Si", 0.3333, 0.1667, 0.3777], ["Si", 0.5, 0.5, 0.3777], ["Si", 0.6667, 0.8333, 0.3777], ["Si", 0.5, 1.0, 0.3777], ["Si", 0.6667, 0.3333, 0.3777], ["Si", 0.8333, 0.6667, 0.3777], ["Si", 0.8333, 0.1667, 0.3777], ["C", 0.1667, 0.6667, 0.3639], ["C", 0.3333, 0.0, 0.3639], ["C", 0.1667, 0.1667, 0.3639], ["C", 0.3333, 0.5, 0.3639], ["C", 0.5, 0.8333, 0.3639], ["C", 0.5, 0.3333, 0.3639], ["C", 0.6667, 0.6667, 0.3639], ["C", 0.8333, 0.0, 0.3639], ["C", 0.6667, 0.1667, 0.3639], ["C", 0.8333, 0.5, 0.3639], ["C", 0.0, 0.8333, 0.3639], ["C", 0.0, 0.3333, 0.3639], ["H", 0.1667, 0.6667, 0.3406], ["H", 0.3333, 0.0, 0.3406], ["H", 0.1667, 0.1667, 0.3406], ["H", 0.3333, 0.5, 0.3406], ["H", 0.5, 0.8333, 0.3406], ["H", 0.5, 0.3333, 0.3406], ["H", 0.6667, 0.6667, 0.3406], ["H", 0.8333, 0.0, 0.3406], ["H", 0.6667, 0.1667, 0.3406], ["H", 0.8333, 0.5, 0.3406], ["H", 0.0, 0.8333, 0.3406], ["H", 0.0, 0.3333, 0.3406], ["Si", 0.0108, 0.5031, 0.9997], ["Si", 0.1663, 0.8334, 0.0059], ["Si", 0.9981, 0.9948, 0.9997], ["Si", 0.1698, 0.3332, 0.0003], ["Si", 0.338, 0.6804, 0.0019], ["Si", 0.3298, 0.1635, 0.9991], ["Si", 0.5018, 0.5052, 0.9958], ["Si", 0.6705, 0.8385, 0.9997], ["Si", 0.5016, 0.0035, 0.0017], ["Si", 0.6659, 0.3304, 0.9962], ["Si", 0.8387, 0.6618, 0.9983], ["Si", 0.8453, 0.1741, 0.996], ["C", 0.1685, 0.6686, 0.016], ["C", 0.3344, 0.0023, 0.0151], ["C", 0.1656, 0.1641, 0.0136], ["C", 0.3362, 0.5063, 0.0123], ["C", 0.5058, 0.8391, 0.0151], ["C", 0.4989, 0.3344, 0.0115], ["C", 0.6709, 0.6679, 0.0118], ["C", 0.8371, 0.0038, 0.013], ["C", 0.6721, 0.1689, 0.0124], ["C", 0.8365, 0.4963, 0.0123], ["C", 0.998, 0.8308, 0.0146], ["C", 0.0057, 0.336, 0.0137], ["Si", 0.1664, 0.6663, 0.0562], ["Si", 0.3336, 0.0009, 0.0558], ["Si", 0.1664, 0.1664, 0.0547], ["Si", 0.3343, 0.501, 0.0541], ["Si", 0.5017, 0.8345, 0.0555], ["Si", 0.5001, 0.334, 0.0534], ["Si", 0.6673, 0.6662, 0.0537], ["Si", 0.8339, 0.0013, 0.0542], ["Si", 0.6687, 0.1678, 0.0538], ["Si", 0.8331, 0.4986, 0.0539], ["Si", 0.9989, 0.8326, 0.0555], ["Si", 0.0002, 0.3331, 0.0545], ["C", 0.1667, 0.5, 0.0685], ["C", 0.3333, 0.8333, 0.0685], ["C", 0.1667, 1.0, 0.0685], ["C", 0.3333, 0.3333, 0.0685], ["C", 0.5, 0.6667, 0.0685], ["C", 0.5, 0.1667, 0.0685], ["C", 0.6667, 0.5, 0.0685], ["C", 0.8333, 0.8333, 0.0685], ["C", 0.6667, 1.0, 0.0685], ["C", 0.8333, 0.3333, 0.0685], ["C", 0.0, 0.6667, 0.0685], ["C", 0.0, 0.1667, 0.0685], ["Si", 0.1667, 0.5, 0.1097], ["Si", 0.3333, 0.8333, 0.1097], ["Si", 0.1667, 1.0, 0.1097], ["Si", 0.3333, 0.3333, 0.1097], ["Si", 0.5, 0.6667, 0.1097], ["Si", 0.5, 0.1667, 0.1097], ["Si", 0.6667, 0.5, 0.1097], ["Si", 0.8333, 0.8333, 0.1097], ["Si", 0.6667, 1.0, 0.1097], ["Si", 0.8333, 0.3333, 0.1097], ["Si", 0.0, 0.6667, 0.1097], ["Si", 0.0, 0.1667, 0.1097], ["C", 0.1667, 0.6667, 0.1235], ["C", 0.3333, 0.0, 0.1235], ["C", 0.1667, 0.1667, 0.1235], ["C", 0.3333, 0.5, 0.1235], ["C", 0.5, 0.8333, 0.1235], ["C", 0.5, 0.3333, 0.1235], ["C", 0.6667, 0.6667, 0.1235], ["C", 0.8333, 0.0, 0.1235], ["C", 0.6667, 0.1667, 0.1235], ["C", 0.8333, 0.5, 0.1235], ["C", 0.0, 0.8333, 0.1235], ["C", 0.0, 0.3333, 0.1235], ["Si", 0.1667, 0.6667, 0.1646], ["Si", 0.3333, 0.0, 0.1646], ["Si", 0.1667, 0.1667, 0.1646], ["Si", 0.3333, 0.5, 0.1646], ["Si", 0.5, 0.8333, 0.1646], ["Si", 0.5, 0.3333, 0.1646], ["Si", 0.6667, 0.6667, 0.1646], ["Si", 0.8333, 0.0, 0.1646], ["Si", 0.6667, 0.1667, 0.1646], ["Si", 0.8333, 0.5, 0.1646], ["Si", 0.0, 0.8333, 0.1646], ["Si", 0.0, 0.3333, 0.1646], ["C", 1.0, 0.5, 0.1782], ["C", 0.1667, 0.8333, 0.1782], ["C", 0.0, 0.0, 0.1782], ["C", 0.1667, 0.3333, 0.1782], ["C", 0.3333, 0.6667, 0.1782], ["C", 0.3333, 0.1667, 0.1782], ["C", 0.5, 0.5, 0.1782], ["C", 0.6667, 0.8333, 0.1782], ["C", 0.5, 1.0, 0.1782], ["C", 0.6667, 0.3333, 0.1782], ["C", 0.8333, 0.6667, 0.1782], ["C", 0.8333, 0.1667, 0.1782], ["Si", 1.0, 0.5, 0.2195], ["Si", 0.1667, 0.8333, 0.2195], ["Si", 0.0, 0.0, 0.2195], ["Si", 0.1667, 0.3333, 0.2195], ["Si", 0.3333, 0.6667, 0.2195], ["Si", 0.3333, 0.1667, 0.2195], ["Si", 0.5, 0.5, 0.2195], ["Si", 0.6667, 0.8333, 0.2195], ["Si", 0.5, 1.0, 0.2195], ["Si", 0.6667, 0.3333, 0.2195], ["Si", 0.8333, 0.6667, 0.2195], ["Si", 0.8333, 0.1667, 0.2195], ["C", 0.1667, 0.6667, 0.2332], ["C", 0.3333, 0.0, 0.2332], ["C", 0.1667, 0.1667, 0.2332], ["C", 0.3333, 0.5, 0.2332], ["C", 0.5, 0.8333, 0.2332], ["C", 0.5, 0.3333, 0.2332], ["C", 0.6667, 0.6667, 0.2332], ["C", 0.8333, 0.0, 0.2332], ["C", 0.6667, 0.1667, 0.2332], ["C", 0.8333, 0.5, 0.2332], ["C", 0.0, 0.8333, 0.2332], ["C", 0.0, 0.3333, 0.2332], ["H", 0.1667, 0.6667, 0.2565], ["H", 0.3333, 0.0, 0.2565], ["H", 0.1667, 0.1667, 0.2565], ["H", 0.3333, 0.5, 0.2565], ["H", 0.5, 0.8333, 0.2565], ["H", 0.5, 0.3333, 0.2565], ["H", 0.6667, 0.6667, 0.2565], ["H", 0.8333, 0.0, 0.2565], ["H", 0.6667, 0.1667, 0.2565], ["H", 0.8333, 0.5, 0.2565], ["H", 0.0, 0.8333, 0.2565], ["H", 0.0, 0.3333, 0.2565], ["La", 0.3147, 0.8743, 0.8007], ["O", 0.9563, 0.7671, 0.7418], ["O", 0.8375, 0.2514, 0.7989], ["O", 0.6045, 0.1834, 0.6819], ["O", 0.5125, 0.4974, 0.6348], ["Lu", 0.1169, 0.1386, 0.8027], ["La", 0.9056, 0.9523, 0.7263], ["O", 0.3117, 0.3255, 0.8226], ["O", 0.4838, 0.7838, 0.7867], ["N", 0.5816, 0.4289, 0.8941], ["La", 0.0625, 0.1459, 0.9316], ["La", 0.891, 0.2798, 0.8533], ["N", 0.4975, 0.5137, 0.9582], ["O", 0.9313, 0.8666, 0.682], ["N", 0.2611, 0.1522, 0.8975], ["N", 0.6708, 0.8458, 0.6341], ["O", 0.0918, 0.4645, 0.8281], ["La", 0.2244, 0.5399, 0.6646], ["O", 0.3224, 0.1588, 0.6346], ["O", 0.2791, 0.1475, 0.6931], ["O", 0.4485, 0.9999, 0.905], ["O", 0.4769, 0.9981, 0.9666], ["La", 0.5334, 0.197, 0.8745], ["Lu", 0.9678, 0.6842, 0.6637], ["La", 0.6585, 0.0372, 0.9346], ["O", 0.8191, 0.6697, 0.6318], ["Lu", 0.6777, 0.329, 0.7937], ["O", 0.2706, 0.8244, 0.8513], ["O", 0.1496, 0.7086, 0.6904], ["O", 0.8982, 0.9756, 0.7817], ["La", 0.7217, 0.7129, 0.9325], ["N", 0.6594, 0.3229, 0.959], ["La", 0.4879, 0.7624, 0.732], ["O", 0.0173, 0.2282, 0.6976], ["La", 0.2874, 0.541, 0.9371], ["O", 0.9937, 0.9726, 0.9644], ["O", 0.6668, 0.9128, 0.7002], ["N", 0.8389, 0.1716, 0.638], ["Lu", 0.1628, 0.5939, 0.867], ["O", 0.7467, 0.2222, 0.8961], ["La", 0.3691, 0.1307, 0.7429], ["O", 0.2673, 0.7122, 0.9077], ["O", 0.1318, 0.9551, 0.8144], ["Lu", 0.7209, 0.5467, 0.7362], ["O", 0.0493, 0.5214, 0.9649], ["La", 0.131, 0.9473, 0.8668], ["O", 0.0906, 0.6895, 0.7866], ["La", 0.3176, 0.9615, 0.6678], ["O", 0.8422, 0.4624, 0.7604], ["O", 0.1411, 0.8389, 0.6328], ["N", 0.869, 0.1884, 0.9591], ["O", 0.7037, 0.346, 0.8393], ["La", 0.902, 0.7589, 0.7912], ["La", 0.7076, 0.9985, 0.7986], ["La", 0.2676, 0.888, 0.9404], ["O", 0.3349, 0.7182, 0.9674], ["O", 0.417, 0.5767, 0.6985], ["O", 0.6332, 0.9924, 0.8465], ["O", 0.9664, 0.0968, 0.845], ["Lu", 0.1152, 0.6996, 0.7366], ["La", 0.6672, 0.703, 0.6684], ["O", 0.7161, 0.7501, 0.8297], ["O", 0.8585, 0.6609, 0.9631], ["O", 0.3467, 0.6898, 0.6314], ["O", 0.9475, 0.5287, 0.8788], ["La", 0.4862, 0.5835, 0.8093], ["O", 0.3927, 0.6231, 0.8573], ["La", 0.5044, 0.3326, 0.6741], ["La", 0.2288, 0.3524, 0.7257], ["N", 0.1742, 0.3425, 0.6361], ["La", 0.314, 0.3668, 0.871], ["N", 0.1869, 0.1753, 0.7577], ["Lu", 0.4588, 0.838, 0.8762], ["O", 0.1781, 0.3272, 0.9646], ["O", 0.6549, 0.5218, 0.79], ["La", 0.0723, 0.1217, 0.6567], ["La", 0.8674, 0.4203, 0.9311], ["O", 0.6667, 0.8472, 0.9643], ["O", 0.64, 0.851, 0.9005], ["La", 0.7718, 0.5741, 0.8625], ["Lu", 0.6494, 0.0042, 0.6587], ["O", 0.5088, 0.3699, 0.7268], ["N", 0.9002, 0.8167, 0.887], ["O", 0.5021, 0.117, 0.7861], ["O", 0.3205, 0.8792, 0.7427], ["N", 0.9851, 0.5065, 0.6391], ["N", 0.4775, 0.9939, 0.6341], ["Lu", 0.7855, 0.9057, 0.8633], ["Lu", 0.0225, 0.4618, 0.7842], ["O", 0.1676, 0.5216, 0.7476], ["O", 0.7753, 0.5232, 0.6901], ["O", 0.1292, 0.3919, 0.8946], ["O", 0.3114, 0.14, 0.9635], ["Lu", 0.4787, 0.3218, 0.9384], ["La", 0.8579, 0.3272, 0.6762], ["O", 0.6838, 0.7294, 0.7421]]}, "structure_after_r2scan": {"lattice_angstrom": [[9.228, 5.328, 0.0], [-9.228, 5.328, 0.0], [0.0, 0.0, 45.891]], "sites_fractional": [["Si", 0.9961, 0.499, 0.602], ["Si", 0.1617, 0.8321, 0.5973], ["Si", 0.9969, 0.9979, 0.5874], ["Si", 0.1663, 0.3373, 0.5999], ["Si", 0.3364, 0.6706, 0.5971], ["Si", 0.3304, 0.1608, 0.5987], ["Si", 0.4995, 0.5017, 0.5989], ["Si", 0.6664, 0.8353, 0.5982], ["Si", 0.4901, 0.9935, 0.5975], ["Si", 0.6651, 0.3322, 0.5899], ["Si", 0.8235, 0.6655, 0.5968], ["Si", 0.8357, 0.1726, 0.601], ["C", 0.1636, 0.6658, 0.585], ["C", 0.3271, 0.9979, 0.5829], ["C", 0.1664, 0.1671, 0.5843], ["C", 0.3333, 0.5, 0.5842], ["C", 0.5009, 0.8346, 0.5826], ["C", 0.496, 0.3313, 0.5845], ["C", 0.6617, 0.6664, 0.5831], ["C", 0.8327, 0.0043, 0.5835], ["C", 0.6647, 0.1643, 0.5845], ["C", 0.8322, 0.5013, 0.584], ["C", 0.9946, 0.8291, 0.5825], ["C", 0.9989, 0.336, 0.5851], ["Si", 0.1664, 0.6659, 0.5434], ["Si", 0.3321, 0.9989, 0.5424], ["Si", 0.1671, 0.1674, 0.542], ["Si", 0.3334, 0.5007, 0.5432], ["Si", 0.4997, 0.8327, 0.5425], ["Si", 0.4989, 0.3328, 0.5421], ["Si", 0.6645, 0.6664, 0.5426], ["Si", 0.8327, 0.0013, 0.5419], ["Si", 0.667, 0.1661, 0.5423], ["Si", 0.8339, 0.5002, 0.5422], ["Si", 0.999, 0.8319, 0.5412], ["Si", 0.0002, 0.3347, 0.5438], ["C", 0.1667, 0.5, 0.5287], ["C", 0.3333, 0.8333, 0.5287], ["C", 0.1667, 1.0, 0.5287], ["C", 0.3333, 0.3333, 0.5287], ["C", 0.5, 0.6667, 0.5287], ["C", 0.5, 0.1667, 0.5287], ["C", 0.6667, 0.5, 0.5287], ["C", 0.8333, 0.8333, 0.5287], ["C", 0.6667, 1.0, 0.5287], ["C", 0.8333, 0.3333, 0.5287], ["C", 0.0, 0.6667, 0.5287], ["C", 0.0, 0.1667, 0.5287], ["Si", 0.1667, 0.5, 0.4874], ["Si", 0.3333, 0.8333, 0.4874], ["Si", 0.1667, 1.0, 0.4874], ["Si", 0.3333, 0.3333, 0.4874], ["Si", 0.5, 0.6667, 0.4874], ["Si", 0.5, 0.1667, 0.4874], ["Si", 0.6667, 0.5, 0.4874], ["Si", 0.8333, 0.8333, 0.4874], ["Si", 0.6667, 1.0, 0.4874], ["Si", 0.8333, 0.3333, 0.4874], ["Si", 0.0, 0.6667, 0.4874], ["Si", 0.0, 0.1667, 0.4874], ["C", 0.1667, 0.6667, 0.4737], ["C", 0.3333, 0.0, 0.4737], ["C", 0.1667, 0.1667, 0.4737], ["C", 0.3333, 0.5, 0.4737], ["C", 0.5, 0.8333, 0.4737], ["C", 0.5, 0.3333, 0.4737], ["C", 0.6667, 0.6667, 0.4737], ["C", 0.8333, 0.0, 0.4737], ["C", 0.6667, 0.1667, 0.4737], ["C", 0.8333, 0.5, 0.4737], ["C", 0.0, 0.8333, 0.4737], ["C", 0.0, 0.3333, 0.4737], ["Si", 0.1667, 0.6667, 0.4325], ["Si", 0.3333, 0.0, 0.4325], ["Si", 0.1667, 0.1667, 0.4325], ["Si", 0.3333, 0.5, 0.4325], ["Si", 0.5, 0.8333, 0.4325], ["Si", 0.5, 0.3333, 0.4325], ["Si", 0.6667, 0.6667, 0.4325], ["Si", 0.8333, 0.0, 0.4325], ["Si", 0.6667, 0.1667, 0.4325], ["Si", 0.8333, 0.5, 0.4325], ["Si", 0.0, 0.8333, 0.4325], ["Si", 0.0, 0.3333, 0.4325], ["C", 1.0, 0.5, 0.419], ["C", 0.1667, 0.8333, 0.419], ["C", 0.0, 0.0, 0.419], ["C", 0.1667, 0.3333, 0.419], ["C", 0.3333, 0.6667, 0.419], ["C", 0.3333, 0.1667, 0.419], ["C", 0.5, 0.5, 0.419], ["C", 0.6667, 0.8333, 0.419], ["C", 0.5, 1.0, 0.419], ["C", 0.6667, 0.3333, 0.419], ["C", 0.8333, 0.6667, 0.419], ["C", 0.8333, 0.1667, 0.419], ["Si", 1.0, 0.5, 0.3777], ["Si", 0.1667, 0.8333, 0.3777], ["Si", 0.0, 0.0, 0.3777], ["Si", 0.1667, 0.3333, 0.3777], ["Si", 0.3333, 0.6667, 0.3777], ["Si", 0.3333, 0.1667, 0.3777], ["Si", 0.5, 0.5, 0.3777], ["Si", 0.6667, 0.8333, 0.3777], ["Si", 0.5, 1.0, 0.3777], ["Si", 0.6667, 0.3333, 0.3777], ["Si", 0.8333, 0.6667, 0.3777], ["Si", 0.8333, 0.1667, 0.3777], ["C", 0.1667, 0.6667, 0.3639], ["C", 0.3333, 0.0, 0.3639], ["C", 0.1667, 0.1667, 0.3639], ["C", 0.3333, 0.5, 0.3639], ["C", 0.5, 0.8333, 0.3639], ["C", 0.5, 0.3333, 0.3639], ["C", 0.6667, 0.6667, 0.3639], ["C", 0.8333, 0.0, 0.3639], ["C", 0.6667, 0.1667, 0.3639], ["C", 0.8333, 0.5, 0.3639], ["C", 0.0, 0.8333, 0.3639], ["C", 0.0, 0.3333, 0.3639], ["H", 0.1667, 0.6667, 0.3406], ["H", 0.3333, 0.0, 0.3406], ["H", 0.1667, 0.1667, 0.3406], ["H", 0.3333, 0.5, 0.3406], ["H", 0.5, 0.8333, 0.3406], ["H", 0.5, 0.3333, 0.3406], ["H", 0.6667, 0.6667, 0.3406], ["H", 0.8333, 0.0, 0.3406], ["H", 0.6667, 0.1667, 0.3406], ["H", 0.8333, 0.5, 0.3406], ["H", 0.0, 0.8333, 0.3406], ["H", 0.0, 0.3333, 0.3406], ["Si", 0.0074, 0.5012, 0.9996], ["Si", 0.1661, 0.8326, 0.0105], ["Si", 0.9978, 0.9947, 0.0001], ["Si", 0.1696, 0.3337, 0.0004], ["Si", 0.3383, 0.6771, 0.0014], ["Si", 0.3289, 0.1636, 0.9989], ["Si", 0.5034, 0.5041, 0.9961], ["Si", 0.6707, 0.8354, 0.9997], ["Si", 0.5032, 0.0012, 0.0014], ["Si", 0.6685, 0.3291, 0.9968], ["Si", 0.8389, 0.6606, 0.9992], ["Si", 0.8452, 0.1713, 0.9961], ["C", 0.1687, 0.6675, 0.0155], ["C", 0.3345, 0.001, 0.0144], ["C", 0.1655, 0.1641, 0.0135], ["C", 0.3368, 0.5051, 0.0123], ["C", 0.5053, 0.8365, 0.0147], ["C", 0.4994, 0.3326, 0.0114], ["C", 0.6715, 0.6667, 0.0122], ["C", 0.8362, 0.0014, 0.0132], ["C", 0.6719, 0.1666, 0.0125], ["C", 0.8362, 0.4956, 0.013], ["C", 0.9989, 0.8306, 0.0149], ["C", 0.005, 0.3352, 0.0136], ["Si", 0.1664, 0.6654, 0.0565], ["Si", 0.3343, 0.0013, 0.0561], ["Si", 0.1662, 0.1667, 0.0546], ["Si", 0.3347, 0.501, 0.0541], ["Si", 0.5021, 0.834, 0.0552], ["Si", 0.4999, 0.3338, 0.0533], ["Si", 0.667, 0.6657, 0.0538], ["Si", 0.8337, 0.0012, 0.0542], ["Si", 0.6689, 0.167, 0.0538], ["Si", 0.8327, 0.4979, 0.0541], ["Si", 0.9983, 0.8326, 0.0562], ["Si", 0.9996, 0.3328, 0.0544], ["C", 0.1667, 0.5, 0.0685], ["C", 0.3333, 0.8333, 0.0685], ["C", 0.1667, 1.0, 0.0685], ["C", 0.3333, 0.3333, 0.0685], ["C", 0.5, 0.6667, 0.0685], ["C", 0.5, 0.1667, 0.0685], ["C", 0.6667, 0.5, 0.0685], ["C", 0.8333, 0.8333, 0.0685], ["C", 0.6667, 1.0, 0.0685], ["C", 0.8333, 0.3333, 0.0685], ["C", 0.0, 0.6667, 0.0685], ["C", 0.0, 0.1667, 0.0685], ["Si", 0.1667, 0.5, 0.1097], ["Si", 0.3333, 0.8333, 0.1097], ["Si", 0.1667, 1.0, 0.1097], ["Si", 0.3333, 0.3333, 0.1097], ["Si", 0.5, 0.6667, 0.1097], ["Si", 0.5, 0.1667, 0.1097], ["Si", 0.6667, 0.5, 0.1097], ["Si", 0.8333, 0.8333, 0.1097], ["Si", 0.6667, 1.0, 0.1097], ["Si", 0.8333, 0.3333, 0.1097], ["Si", 0.0, 0.6667, 0.1097], ["Si", 0.0, 0.1667, 0.1097], ["C", 0.1667, 0.6667, 0.1235], ["C", 0.3333, 0.0, 0.1235], ["C", 0.1667, 0.1667, 0.1235], ["C", 0.3333, 0.5, 0.1235], ["C", 0.5, 0.8333, 0.1235], ["C", 0.5, 0.3333, 0.1235], ["C", 0.6667, 0.6667, 0.1235], ["C", 0.8333, 0.0, 0.1235], ["C", 0.6667, 0.1667, 0.1235], ["C", 0.8333, 0.5, 0.1235], ["C", 0.0, 0.8333, 0.1235], ["C", 0.0, 0.3333, 0.1235], ["Si", 0.1667, 0.6667, 0.1646], ["Si", 0.3333, 0.0, 0.1646], ["Si", 0.1667, 0.1667, 0.1646], ["Si", 0.3333, 0.5, 0.1646], ["Si", 0.5, 0.8333, 0.1646], ["Si", 0.5, 0.3333, 0.1646], ["Si", 0.6667, 0.6667, 0.1646], ["Si", 0.8333, 0.0, 0.1646], ["Si", 0.6667, 0.1667, 0.1646], ["Si", 0.8333, 0.5, 0.1646], ["Si", 0.0, 0.8333, 0.1646], ["Si", 0.0, 0.3333, 0.1646], ["C", 1.0, 0.5, 0.1782], ["C", 0.1667, 0.8333, 0.1782], ["C", 0.0, 0.0, 0.1782], ["C", 0.1667, 0.3333, 0.1782], ["C", 0.3333, 0.6667, 0.1782], ["C", 0.3333, 0.1667, 0.1782], ["C", 0.5, 0.5, 0.1782], ["C", 0.6667, 0.8333, 0.1782], ["C", 0.5, 1.0, 0.1782], ["C", 0.6667, 0.3333, 0.1782], ["C", 0.8333, 0.6667, 0.1782], ["C", 0.8333, 0.1667, 0.1782], ["Si", 1.0, 0.5, 0.2195], ["Si", 0.1667, 0.8333, 0.2195], ["Si", 0.0, 0.0, 0.2195], ["Si", 0.1667, 0.3333, 0.2195], ["Si", 0.3333, 0.6667, 0.2195], ["Si", 0.3333, 0.1667, 0.2195], ["Si", 0.5, 0.5, 0.2195], ["Si", 0.6667, 0.8333, 0.2195], ["Si", 0.5, 1.0, 0.2195], ["Si", 0.6667, 0.3333, 0.2195], ["Si", 0.8333, 0.6667, 0.2195], ["Si", 0.8333, 0.1667, 0.2195], ["C", 0.1667, 0.6667, 0.2332], ["C", 0.3333, 0.0, 0.2332], ["C", 0.1667, 0.1667, 0.2332], ["C", 0.3333, 0.5, 0.2332], ["C", 0.5, 0.8333, 0.2332], ["C", 0.5, 0.3333, 0.2332], ["C", 0.6667, 0.6667, 0.2332], ["C", 0.8333, 0.0, 0.2332], ["C", 0.6667, 0.1667, 0.2332], ["C", 0.8333, 0.5, 0.2332], ["C", 0.0, 0.8333, 0.2332], ["C", 0.0, 0.3333, 0.2332], ["H", 0.1667, 0.6667, 0.2565], ["H", 0.3333, 0.0, 0.2565], ["H", 0.1667, 0.1667, 0.2565], ["H", 0.3333, 0.5, 0.2565], ["H", 0.5, 0.8333, 0.2565], ["H", 0.5, 0.3333, 0.2565], ["H", 0.6667, 0.6667, 0.2565], ["H", 0.8333, 0.0, 0.2565], ["H", 0.6667, 0.1667, 0.2565], ["H", 0.8333, 0.5, 0.2565], ["H", 0.0, 0.8333, 0.2565], ["H", 0.0, 0.3333, 0.2565], ["La", 0.3114, 0.8542, 0.7988], ["O", 0.95, 0.7444, 0.7442], ["O", 0.8381, 0.2372, 0.7987], ["O", 0.5947, 0.1798, 0.6809], ["O", 0.5125, 0.4964, 0.6342], ["Lu", 0.1182, 0.1156, 0.8007], ["La", 0.9181, 0.9358, 0.7285], ["O", 0.3152, 0.3127, 0.8168], ["O", 0.4784, 0.7575, 0.7869], ["N", 0.6162, 0.4268, 0.8982], ["La", 0.0743, 0.1421, 0.9328], ["La", 0.8783, 0.2601, 0.8528], ["N", 0.5026, 0.5115, 0.9585], ["O", 0.9285, 0.8597, 0.6824], ["N", 0.2702, 0.1442, 0.8958], ["N", 0.6869, 0.8542, 0.6344], ["O", 0.1013, 0.4295, 0.8292], ["La", 0.2147, 0.5249, 0.6641], ["O", 0.3254, 0.1553, 0.6342], ["O", 0.2763, 0.1405, 0.6938], ["O", 0.4472, 0.9799, 0.9032], ["O", 0.479, 0.9943, 0.9662], ["La", 0.5279, 0.1947, 0.8765], ["Lu", 0.9633, 0.6767, 0.6635], ["La", 0.6638, 0.0273, 0.9345], ["O", 0.8181, 0.6683, 0.6316], ["Lu", 0.6819, 0.3135, 0.7914], ["O", 0.2826, 0.8035, 0.8492], ["O", 0.1356, 0.686, 0.6915], ["O", 0.8944, 0.9579, 0.7841], ["La", 0.7314, 0.7063, 0.9324], ["N", 0.6671, 0.3217, 0.9598], ["La", 0.4625, 0.7208, 0.7317], ["O", 0.0005, 0.2006, 0.6977], ["La", 0.3005, 0.535, 0.9357], ["O", 0.9924, 0.9677, 0.965], ["O", 0.6038, 0.8744, 0.6972], ["N", 0.8338, 0.1704, 0.6382], ["Lu", 0.1695, 0.5787, 0.866], ["O", 0.745, 0.2052, 0.8958], ["La", 0.372, 0.1054, 0.7405], ["O", 0.2716, 0.7001, 0.9063], ["O", 0.1396, 0.9405, 0.8156], ["Lu", 0.7178, 0.5322, 0.7362], ["O", 0.0432, 0.522, 0.9648], ["La", 0.146, 0.9264, 0.8684], ["O", 0.082, 0.6584, 0.7896], ["La", 0.3114, 0.9585, 0.6665], ["O", 0.854, 0.4423, 0.7569], ["O", 0.1343, 0.8349, 0.6325], ["N", 0.8695, 0.182, 0.9591], ["O", 0.6907, 0.3271, 0.8378], ["La", 0.9038, 0.7398, 0.7939], ["La", 0.6966, 0.9825, 0.7956], ["La", 0.276, 0.8747, 0.939], ["O", 0.3322, 0.7092, 0.9666], ["O", 0.4042, 0.5301, 0.6967], ["O", 0.6519, 0.9767, 0.8445], ["O", 0.002, 0.1016, 0.8491], ["Lu", 0.0962, 0.6639, 0.7372], ["La", 0.6595, 0.6975, 0.6687], ["O", 0.725, 0.7324, 0.8315], ["O", 0.8644, 0.6635, 0.9642], ["O", 0.3487, 0.6782, 0.6323], ["O", 0.9518, 0.5062, 0.8758], ["La", 0.4924, 0.5665, 0.8106], ["O", 0.3941, 0.5967, 0.8588], ["La", 0.4863, 0.3298, 0.6734], ["La", 0.2212, 0.3182, 0.7248], ["N", 0.1676, 0.3276, 0.6364], ["La", 0.2528, 0.3186, 0.8646], ["N", 0.1725, 0.1277, 0.7549], ["Lu", 0.4732, 0.8253, 0.8743], ["O", 0.1801, 0.3294, 0.9647], ["O", 0.6699, 0.5149, 0.7878], ["La", 0.0243, 0.1, 0.6549], ["La", 0.8694, 0.4068, 0.9302], ["O", 0.6665, 0.8396, 0.9642], ["O", 0.6574, 0.8483, 0.8993], ["La", 0.7786, 0.5618, 0.8631], ["Lu", 0.6368, 0.9972, 0.6581], ["O", 0.5046, 0.3499, 0.7302], ["N", 0.9146, 0.8048, 0.8874], ["O", 0.5176, 0.0956, 0.7828], ["O", 0.3037, 0.845, 0.7448], ["N", 0.9805, 0.5004, 0.6391], ["N", 0.4672, 0.9819, 0.6332], ["Lu", 0.8075, 0.9009, 0.8631], ["Lu", 0.0309, 0.4398, 0.7851], ["O", 0.1741, 0.5006, 0.7479], ["O", 0.7662, 0.5165, 0.6893], ["O", 0.1245, 0.3766, 0.8974], ["O", 0.3106, 0.1397, 0.9633], ["Lu", 0.4895, 0.322, 0.9394], ["La", 0.8442, 0.3234, 0.6771], ["O", 0.6793, 0.7153, 0.7368]]}, "definitions": "The barrier for holes is the channel's valence edge less the insulator's, and that for electrons is the insulator's conduction edge less the channel's. By our own rule, the glass's valence edge passes over one filled level for every 20 anions, which in oxides usually puts it 0.2 to 0.7 eV under the highest, and with nitrogen can put it further. Its conduction edge passes over up to as many empty levels that are spread over fewer than ten atoms.", "notes_on_the_results": {"caveats": ["Half or more of this design's stacks partly crystallised, so its mean barriers aren't those of a wholly amorphous insulator."]}, "run_times": ["r²SCAN and HSE06 on the channel's crystal (8 atoms): 8 s on 16 vCPUs (Intel Xeon).", "melt, quench and vibrations of the glass with PET-MAD, 6 runs (95 atoms): 1,279 to 1,989 s each on 4 vCPUs (AMD EPYC).", "r²SCAN relaxation of the glass in the DFT code, 6 runs (95 atoms): 435 to 1,860 s each on 16 vCPUs (Intel Xeon).", "levels of the glass in the DFT code, once with HSE06 and twice with dielectric-dependent PBE0, 6 runs (95 atoms): 845 to 1,136 s each on 16 vCPUs (Intel Xeon).", "melt and quench of the insulator on the channel with PET-MAD, 10 runs (264 atoms): 1,135 to 1,459 s each on 16 vCPUs (AMD EPYC).", "r²SCAN relaxation of the stack in the DFT code, 10 runs (360 atoms): 376 to 1,543 s each on 16 vCPUs (Intel Xeon)."]}